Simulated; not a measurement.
{"formula": "Mn7Sb(PO4)12", "space_group": "P1", "property": "band gap", "method": {"name": "HSE06, without phonons or spin–orbit coupling", "program": "dft", "known_error": "In our tests on 44 magnetic insulators of 3d metals, HSE06 missed the measured gap, mostly an edge of absorption, by 0.7 eV on average, and was usually too wide."}, "notes": ["The least direct gap is taken within one spin.", "HSE06's band edges were sought on its k-mesh, at points where the ground state's bands lie at or near their edges, and where its own levels pointed to a narrower gap. So a place that symmetry doesn't fix is usually taken from those bands, and is only rough.", "HSE06 can hold up moments and open a false gap in a compound that is really a metal, as many with one d electron or a mixed valence are.", "HSE06 with spin–orbit coupling isn't set up here for magnets.", "Spin–orbit coupling, which is left out, may change this gap.", "Coordinates of k are in the reciprocal axes of the conventional cell.", "The remaining notes are on the crystal's structure and ground state.", "r²SCAN+U can choose the wrong magnetic order, or give one to a crystal that really has none."], "caution": "The crystal's structure or ground state is in some doubt; see the notes after the results.", "values": {"band_gap_eV": 0.29, "gap_type": "indirect, but nearly direct", "valence_top_at": "near k = (0.13, 0.3, −0.04)", "conduction_bottom_at": "near k = (−0.22, 0.47, 0.09)", "least_direct_gap_eV": 0.3, "least_direct_gap_at": "near k = (0.13, 0.42, −0.15)", "band_gap_with_spin_orbit_eV": null, "sizes_of_the_largest_moments_within_atomic_spheres_μB": {"Mn": 2.63, "O": 0.21}}, "structure": {"cell": {"a": 8.388, "b": 8.153, "c": 11.461, "alpha": 90.92, "beta": 90.1, "gamma": 89.85}, "sites": [["Mn", "1a", 0, 0, 0], ["Mn", "1a", -0.0054, 0.5052, 0.2661], ["Mn", "1a", 0.06, -0.0028, 0.4973], ["Mn", "1a", 0.0587, 0.503, 0.7659], ["Mn", "1a", 0.497, 0.4988, -0.0006], ["Mn", "1a", 0.4987, -0.0004, 0.2656], ["Mn", "1a", 0.556, 0.0042, 0.7706], ["Sb", "1a", 0.5577, 0.5003, 0.5034], ["P", "1a", 0.1427, 0.1443, 0.2372], ["P", "1a", 0.1437, 0.6445, 0.0315], ["P", "1a", 0.2747, 0.7192, 0.3868], ["P", "1a", 0.2773, 0.2177, 0.8935], ["P", "1a", 0.4078, 0.1369, 0.5328], ["P", "1a", 0.4079, 0.645, 0.7465], ["P", "1a", 0.6438, 0.8611, 0.0271], ["P", "1a", 0.6482, 0.3539, 0.2305], ["P", "1a", 0.7783, 0.2878, 0.8735], ["P", "1a", 0.7789, 0.7885, 0.3732], ["P", "1a", 0.9131, 0.858, 0.7343], ["P", "1a", 0.9196, 0.3608, 0.5279], ["O", "1a", 0.042, 0.529, 0.1052], ["O", "1a", 0.0273, 0.1228, 0.1353], ["O", "1a", 0.0091, 0.9747, 0.6578], ["O", "1a", 0.0375, 0.3844, 0.6272], ["O", "1a", 0.0896, 0.0345, 0.3374], ["O", "1a", 0.1053, 0.6163, 0.9037], ["O", "1a", 0.1452, 0.3264, 0.2735], ["O", "1a", 0.1052, 0.8231, 0.068], ["O", "1a", 0.2072, 0.8219, 0.4893], ["O", "1a", 0.156, 0.3177, 0.8259], ["O", "1a", 0.1503, 0.6618, 0.2984], ["O", "1a", 0.1989, 0.0661, 0.9446], ["O", "1a", 0.2264, 0.1305, 0.5473], ["O", "1a", 0.2443, 0.5946, 0.6999], ["O", "1a", 0.3238, 0.6264, 0.0535], ["O", "1a", 0.31, 0.088, 0.2003], ["O", "1a", 0.3505, 0.5647, 0.4407], ["O", "1a", 0.3992, 0.1604, 0.8015], ["O", "1a", 0.3545, 0.3158, 0.9951], ["O", "1a", 0.4014, 0.8113, 0.3199], ["O", "1a", 0.4502, 0.3145, 0.5709], ["O", "1a", 0.4113, 0.825, 0.7861], ["O", "1a", 0.4557, 0.526, 0.8424], ["O", "1a", 0.4545, 0.1096, 0.4061], ["O", "1a", 0.527, 0.8813, 0.1279], ["O", "1a", 0.5503, 0.4757, 0.1592], ["O", "1a", 0.5004, 0.0179, 0.61], ["O", "1a", 0.5294, 0.6255, 0.6467], ["O", "1a", 0.6105, 0.384, 0.3598], ["O", "1a", 0.5964, 0.9793, 0.9295], ["O", "1a", 0.6411, 0.6809, -0.0131], ["O", "1a", 0.6013, 0.1784, 0.1962], ["O", "1a", 0.6997, 0.1876, 0.7728], ["O", "1a", 0.6548, 0.6978, 0.4465], ["O", "1a", 0.6579, 0.3459, 0.9655], ["O", "1a", 0.6994, 0.9383, 0.3197], ["O", "1a", 0.7316, 0.8774, 0.7192], ["O", "1a", 0.753, 0.4125, 0.5722], ["O", "1a", 0.8124, 0.9115, 0.0663], ["O", "1a", 0.8286, 0.3667, 0.2134], ["O", "1a", 0.8588, 0.4367, 0.8211], ["O", "1a", 0.9035, 0.8445, 0.4615], ["O", "1a", 0.8986, 0.1821, 0.9378], ["O", "1a", 0.8433, 0.6786, 0.2733], ["O", "1a", 0.95, 0.68, 0.699], ["O", "1a", 0.9148, 0.1781, 0.4919], ["O", "1a", 0.9621, 0.4698, 0.4254], ["O", "1a", 0.9565, 0.8879, 0.8616]], "relaxed_in": "r²SCAN+U (U = 1.7 eV on Mn)", "starting_structure": "a calculated one from the Materials Project"}, "ground_state": {"method": "r²SCAN+U", "program": "dft", "energy_above_hull_meV_per_atom": 66, "band_gap_eV": 0.0, "magnetic_order": "ferrimagnetic", "kind_of_order_is_decided_in_this_method": false}, "notes_on_the_results": {"notes": ["At their nearest, the two edges' k-points lie 0.18 Å⁻¹ apart.", "Both edges belong to the spin of the negative moments.", "The remaining notes are on the crystal's structure and ground state.", "The crystal's relaxation moved far from the starting structure.", "The magnetic order is undecided, since the lowest states are too close to rank with confidence.", "The ground state's Fermi level lies about 0.2 eV below a gap of about 1.8 eV, with 3 holes between them for every 68 atoms. A functional without exact exchange, or a high symmetry, can spread out a carrier that the real crystal traps.", "The crystal comes out as a metal with its U, which suits insulators: a U favours moments, and an order of charges or orbitals that would open a gap can be missed."]}, "run_times": {"this_property": ["HSE06 single point with band energies, 4 runs (68 atoms, 12 k-points, spin-polarised): from 8.1 min to 10 min (both of those: bands at 11 k-points) on 32 vCPUs (Intel Xeon), summing to 37 min.", "PBEsol+U single point, 6 runs (68 atoms, 4 k-points, spin-polarised): 38 to 57 s each on 4 vCPUs (Intel Xeon), summing to 4.4 min.", "PBEsol+U search for the lowest filling of the orbitals (68 atoms, 4 k-points, spin-polarised, light settings): 4.8 min on 4 vCPUs (Intel Xeon).", "Together these used 20 vCPU-hours."]}}